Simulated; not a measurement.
{"formula": "Sc2NiIr", "space_group": "P4/mmm", "property": "Bader charges", "method": {"name": "r²SCAN, with Bader's analysis of the density", "program": "our DFT code", "known_error": "In our tests on over 100 crystals, our DFT code's and VASP's mean charges of an element differed by 0.01 e in the median, and by about 0.3 e at most, in perchlorates, where our DFT code's match a calculation with all the electrons."}, "notes": ["A Bader charge is not an oxidation state: in a salt it's usually smaller, and in an alloy it also counts how the atoms share the space.", "Our own script averages the atoms' charges, and gives any maximum of the density on a bond between two like atoms of a non-metal or metalloid to those atoms.", "Electrons between the atoms, as in an electride, count as an atom's unless the density has a maximum there.", "The values leave out spin–orbit coupling."], "structure": {"cell": {"a": 4.525, "c": 3.161}, "sites": [["Sc", "2e", 0, 0.5, 0.5], ["Ni", "1a", 0, 0, 0], ["Ir", "1c", 0.5, 0.5, 0]], "relaxed_in": "r²SCAN", "starting_structure": "a calculated one from the Open Quantum Materials Database"}, "values": {"mean_charges_e": {"Sc": 1.56, "Ni": -1.13, "Ir": -2.0}, "mean_basin_volumes_Å3": {"Sc": 10.1, "Ni": 18.9, "Ir": 25.6}}, "ground_state": {"method": "r²SCAN", "program": "our DFT code", "energy_above_hull_meV_per_atom": 16, "magnetic_order": "none"}, "notes_on_the_results": {"notes": ["The remaining notes are on the crystal's structure and ground state.", "The crystal lies 16 meV per atom above another structure of this formula, one from the Materials Project in space group Fm-3m."]}, "run_times": {"this_property": ["Our DFT code, r²SCAN single point with Bader charges (4 atoms, 3,328 k-points): 25 s on 4 vCPUs (AMD EPYC)."]}}